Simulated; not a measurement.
{"formula": "Pd2In2O7", "space_group": "Fd-3m", "property": "infrared spectrum", "method": {"name": "r²SCAN, from the harmonic vibrations at Γ and the Born charges", "program": "dft", "known_error": "In our tests of r²SCAN on 200 measured infrared and Raman lines of 41 crystals, half of the frequencies were within 1.6% and nine in ten within 7%, soft ones worst, but no intensity was compared with a measurement."}, "notes": ["By symmetry, the optical modes are A1g + Eg + 4T2g, seen in Raman spectra alone; 7T1u, seen in infrared spectra alone; and 3A2u + 3Eu + 2T1g + 4T2u, seen in neither.", "Only a few kinds of bond are examined in naming a mode's motion, so it may also stretch others.", "The lines are at their harmonic, transverse frequencies. Stability away from Γ wasn't calculated. Intensities are areas, averaged over directions and for a mole of the formula as it's written. A relative one has the largest as 100, and is null where symmetry forbids the line. Only the main shares of the kinetic energy are given.", "The remaining notes are on the crystal's structure and ground state.", "The gap of an oxide of Zn, Cd, In or tetravalent Sn in r²SCAN is often half the real one."], "structure": {"origin_choice": 2, "cell": {"a": 9.943}, "sites": [["Pd", "16c", 0, 0, 0], ["In", "16d", 0.5, 0.5, 0.5], ["O", "8b", 0.375, 0.375, 0.375], ["O", "48f", 0.3413, 0.125, 0.125]], "relaxed_in": "r²SCAN", "starting_structure": "a calculated one from the Alexandria database"}, "values": {"infrared_active_lines": 7, "strongest_line_cm-1": 664, "its_intensity_km_per_mol": 3120, "total_intensity_km_per_mol": 5863, "highest_polar_longitudinal_frequency_cm-1": 709, "lines": [{"frequency_cm-1": 95, "symmetry": "T2u", "relative_intensity": null, "raman_active": false, "kinetic_energy": "In 99%"}, {"frequency_cm-1": 118, "symmetry": "Eu", "relative_intensity": null, "raman_active": false, "kinetic_energy": "In 83%"}, {"frequency_cm-1": 139, "symmetry": "T1u", "relative_intensity": 19, "raman_active": false, "kinetic_energy": "In 50%, Pd 40%"}, {"frequency_cm-1": 157, "symmetry": "T1u", "relative_intensity": 4, "raman_active": false, "kinetic_energy": "In 91%"}, {"frequency_cm-1": 232, "symmetry": "T2u", "relative_intensity": null, "raman_active": false, "kinetic_energy": "Pd 87%"}, {"frequency_cm-1": 245, "symmetry": "T1g", "relative_intensity": null, "raman_active": false, "kinetic_energy": "O 100%"}, {"frequency_cm-1": 250, "symmetry": "Eu", "relative_intensity": null, "raman_active": false, "kinetic_energy": "Pd 62%, O 21%, In 17%"}, {"frequency_cm-1": 258, "symmetry": "T1u", "relative_intensity": 0, "raman_active": false, "kinetic_energy": "Pd 74%, O 18%"}, {"frequency_cm-1": 263, "symmetry": "A2u", "relative_intensity": null, "raman_active": false, "kinetic_energy": "In 83%"}, {"frequency_cm-1": 321, "symmetry": "A2u", "relative_intensity": null, "raman_active": false, "kinetic_energy": "Pd 80%, In 16%"}, {"frequency_cm-1": 334, "symmetry": "T2g", "relative_intensity": null, "raman_active": true, "kinetic_energy": "O 100%"}, {"frequency_cm-1": 347, "symmetry": "T1u", "relative_intensity": 4, "raman_active": false, "kinetic_energy": "O 89%"}, {"frequency_cm-1": 408, "symmetry": "T2g", "relative_intensity": null, "raman_active": true, "kinetic_energy": "O 100%"}, {"frequency_cm-1": 411, "symmetry": "T2u", "relative_intensity": null, "raman_active": false, "kinetic_energy": "O 93%"}, {"frequency_cm-1": 436, "symmetry": "Eg", "relative_intensity": null, "raman_active": true, "kinetic_energy": "O 100%"}, {"frequency_cm-1": 460, "symmetry": "T1u", "relative_intensity": 51, "raman_active": false, "kinetic_energy": "O 86%"}, {"frequency_cm-1": 490, "symmetry": "A1g", "relative_intensity": null, "raman_active": true, "kinetic_energy": "O 100%"}, {"frequency_cm-1": 507, "symmetry": "A2u", "relative_intensity": null, "raman_active": false, "kinetic_energy": "O 93%"}, {"frequency_cm-1": 526, "symmetry": "T2g", "relative_intensity": null, "raman_active": true, "kinetic_energy": "O 100%"}, {"frequency_cm-1": 577, "symmetry": "T1u", "relative_intensity": 9, "raman_active": false, "kinetic_energy": "O 84%, Pd 15%"}, {"frequency_cm-1": 583, "symmetry": "Eu", "relative_intensity": null, "raman_active": false, "kinetic_energy": "O 75%, Pd 25%", "motion": "stretches Pd–O"}, {"frequency_cm-1": 663, "symmetry": "T1g", "relative_intensity": null, "raman_active": false, "kinetic_energy": "O 100%", "motion": "stretches Pd–O"}, {"frequency_cm-1": 664, "symmetry": "T1u", "relative_intensity": 100, "raman_active": false, "kinetic_energy": "O 88%", "motion": "stretches Pd–O"}, {"frequency_cm-1": 696, "symmetry": "T2u", "relative_intensity": null, "raman_active": false, "kinetic_energy": "O 94%", "motion": "stretches Pd–O"}, {"frequency_cm-1": 720, "symmetry": "T2g", "relative_intensity": null, "raman_active": true, "kinetic_energy": "O 100%", "motion": "stretches Pd–O"}]}, "ground_state": {"method": "r²SCAN", "program": "dft", "energy_above_hull_meV_per_atom": 0, "magnetic_order": "none"}, "notes_on_the_results": {"notes": ["The Born charges, as means over directions and each element's atoms, are 2.45 for Pd, 3.56 for In and −1.72 for O. A line's dipole needn't follow from the mean Born charges, since their principal values run from 0.61 to 3.38 for Pd and from −2.94 to −0.90 for O. A flat surface's strongest phonon polariton, at which the permittivity is −1, lies at 704 cm⁻¹."]}, "run_times": {"this_property": ["r²SCAN DFPT Γ-point phonons, permittivity and Born charges with their ground state (22 atoms, 4×4×4 k-mesh, further k-points of its own for the field's response): 54 s on 16 vCPUs (AMD EPYC)."]}}